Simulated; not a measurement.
{"formula": "Y2Ag3", "space_group": "I4/mmm", "property": "Bader charges", "method": {"name": "r²SCAN, with Bader's analysis of the density", "program": "our DFT code", "known_error": "In our tests on over 100 crystals, our DFT code's and VASP's mean charges of an element differed by 0.01 e in the median, and by about 0.3 e at most, in perchlorates, where our DFT code's match a calculation with all the electrons."}, "notes": ["Sites are numbered by element in the order of the structure's list, and are given only where an element's atoms differ by 0.05 e or more.", "A Bader charge is not an oxidation state: in a salt it's usually smaller, and in an alloy it also counts how the atoms share the space.", "Our own script averages the atoms' charges, and gives any maximum of the density on a bond between two like atoms of a non-metal or metalloid to those atoms.", "Electrons between the atoms, as in an electride, count as an atom's unless the density has a maximum there."], "values": {"mean_charges_e": {"Y": 1.63, "Ag": -1.09}, "charges_of_unlike_sites_e": {"Ag1": -1.54, "Ag2": -0.86}, "mean_basin_volumes_Å3": {"Y": 16.6, "Ag": 26.2}}, "structure": {"cell": {"a": 3.671, "c": 16.58}, "sites": [["Y", "4e", 0, 0, 0.3921], ["Ag", "2a", 0, 0, 0], ["Ag", "4e", 0, 0, 0.2073]], "relaxed_in": "r²SCAN", "starting_structure": "a calculated one from the Alexandria database"}, "ground_state": {"method": "r²SCAN", "program": "our DFT code", "energy_above_hull_meV_per_atom": 18, "magnetic_order": "none"}, "run_times": {"this_property": ["Our DFT code, r²SCAN single point with Bader charges (5 atoms, 800 k-points): 13 s on 4 vCPUs (AMD EPYC)."]}}